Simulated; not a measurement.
{"formula": "FeNiRuGe", "space_group": "F-43m", "property": "plasma frequency and Fermi velocity", "method": {"name": "r²SCAN", "program": "The DFT code and BoltzTraP2 26.3.1", "known_error": "In our tests on 28 metals, its plasma frequencies missed the measured ones by 13% in the median and were mostly too high, most of all in the magnets Fe and FeSn, at 1.7 and 2.6 times the measured."}, "notes": ["BoltzTraP2 interpolated the bands from 145 irreducible k-points. The sums over the Fermi surface are at 300 K, without spin–orbit coupling. The plasma frequency is Drude's, unscreened. All electrons are taken to have one mean free path λ, which isn't calculated. Correlations that make electrons heavier are left out.", "These are the figures of the magnetic order that is given, and can change much with that order.", "The remaining notes are on the crystal's structure and ground state.", "r²SCAN puts the magnetic metals Cr, Fe and Co too low in energy beside many of their compounds, so one that has been made can seem unstable, most of all where that element is among its competing phases.", "r²SCAN can give a metal moments that are too large, or that the real one lacks, and can choose the wrong order."], "structure": {"cell": {"a": 5.861}, "sites": [["Fe", "4a", 0, 0, 0], ["Ni", "4c", 0.25, 0.25, 0.25], ["Ru", "4d", 0.75, 0.75, 0.75], ["Ge", "4b", 0.5, 0.5, 0.5]], "relaxed_in": "r²SCAN", "starting_structure": "a calculated one from the Open Quantum Materials Database"}, "values": {"plasma_frequency_eV": 5.01, "rms_fermi_velocity_1e5_m_per_s": 3.21, "resistivity_times_mean_free_path_1e-16_ohm_m2": 8.73, "spin_polarisation_of_current_percent": 67}, "ground_state": {"method": "r²SCAN", "program": "dft", "energy_above_hull_meV_per_atom": 102, "magnetic_order": "ferromagnetic"}, "notes_on_the_results": {"notes": ["The mean plasma frequency is 4.58 eV for the majority spin and 2.03 eV for the minority spin, which add in squares. In these sums the two spins have 0.26 and 0.92 states per eV and atom, with root-mean-square velocities of 6.30 and 1.47 × 10⁵ m/s. With one relaxation time, the current's spin polarisation is 67%, in favour of the majority spin."]}, "run_times": {"this_property": ["r²SCAN single point with band energies, 3 runs (4 atoms, 16×16×16 k-mesh, spin-polarised): from 28 s (bands at 56 k-points) to 54 s (bands at 320 k-points) on 4 vCPUs (Intel Xeon), summing to 1.9 min.", "BoltzTraP2, band interpolation and Boltzmann transport, 2 runs (4 atoms, 6 bands): 21 s (56 irreducible k-points) and 25 s (145 irreducible k-points) on 4 vCPUs (AMD EPYC).", "Together these used 10 vCPU-minutes."]}}